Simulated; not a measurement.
{"formula": "Zn3P2", "space_group": "P4_2/nmc", "property": "the gap, split-off energies, and Rashba and valley splittings of an insulator", "method": {"name": "a study of the band edges with spin–orbit coupling, starting from the crystal as relaxed in r²SCAN", "program": "dft", "settings": {"functional": "r2SCAN"}, "run_in": "r²SCAN with spin–orbit coupling", "as_run": ["The DFT code calculated the crystal again in r²SCAN with spin–orbit coupling, self-consistently and with no atom moved."], "in_general": "The DFT code finds the band edges self-consistently with spin–orbit coupling, on the ground state's structure. A Rashba or other linear coefficient is half the slope at which the spins' branches part, from where time reversal joins them. In r²SCAN, split-off energies lie typically 5% under the measurements in Carrier and Wei (arXiv:cond-mat/0403409). One giant Rashba splitting matches Sakano's photoemission (arXiv:1205.3005). The gaps are too narrow. The DFT code gives the levels and spins. Our own scripts take their differences and slopes, and take the crystal field out of a split-off energy by Hopfield's model."}, "notes": ["The DFT code calculated the crystal again in r²SCAN with spin–orbit coupling, self-consistently and with no atom moved.", "The crystal has an inversion, which with time reversal keeps every level twofold, so no band's spins are split."], "structure": {"origin_choice": 2, "cell": {"a": 8.03, "c": 11.336}, "sites": [["Zn", "8g", 0.25, 0.0335, 0.1354], ["Zn", "8g", 0.25, 0.5029, 0.3972], ["Zn", "8g", 0.25, 0.5336, 0.8568], ["P", "4c", 0.75, 0.25, 0.0029], ["P", "4d", 0.25, 0.25, 0.4957], ["P", "8f", 0.0038, 0.9962, 0.25]], "relaxed_in": "r²SCAN", "starting_structure": "a measured one from the Crystallography Open Database"}, "values": {"band_gap_with_spin–orbit_coupling_in_r²SCAN_in_eV": 0.67, "split-off_energy_of_the_valence_edge_in_r²SCAN_in_eV": null, "spin_splitting_at_the_valence_edge_in_r²SCAN_in_meV": 0, "linear_coefficient_of_the_valence_edge's_spin_splitting_in_r²SCAN_in_eV_Å": 0, "share_of_Rashba's_pattern_in_the_valence_edge's_spins_in_r²SCAN_in_%": 0, "share_of_the_valence_edge's_spins_on_one_axis_in_r²SCAN_in_%": null, "overall_share_of_the_valence_edge's_spins_on_one_axis_in_r²SCAN_in_%": null, "split-off_energy_of_the_conduction_edge_in_r²SCAN_in_eV": null, "spin_splitting_at_the_conduction_edge_in_r²SCAN_in_meV": 0, "linear_coefficient_of_the_conduction_edge's_spin_splitting_in_r²SCAN_in_eV_Å": 0, "share_of_Rashba's_pattern_in_the_conduction_edge's_spins_in_r²SCAN_in_%": 0, "share_of_the_conduction_edge's_spins_on_one_axis_in_r²SCAN_in_%": null, "overall_share_of_the_conduction_edge's_spins_on_one_axis_in_r²SCAN_in_%": null, "valley_splitting_of_the_valence_edge_in_r²SCAN_in_meV": 0}, "notes_on_the_results": {"notes": ["Band gap with the coupling: 0.67 eV, direct, at Γ, against 0.68 eV without it.", "Without the coupling, the valence edge at Γ has three levels within 17 meV. With it, the second pair of levels there lies 8.8 meV lower than the first, and the third 40 meV lower. The closest fit to one threefold level has a split-off energy of 32 meV. That doesn't count as a value, since unrelated levels can fit so small an energy by chance.", "Without the coupling, the conduction edge isn't a threefold level that lies clear of the other bands, so it gets no split-off energy."]}, "run_times": {"this_calculation": ["r²SCAN+SOC single point with band energies (40 atoms, 36 k-points, with a search for the band edges over many further k-points): 37 min on 16 vCPUs (AMD EPYC)."]}}